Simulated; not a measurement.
{"formula": "Ba4SrMo3O12", "space_group": "Immm", "property": "Bader charges", "method": {"name": "r²SCAN+U (U = 2.7 eV on Mo), with Bader's analysis of the density", "program": "our DFT code", "known_error": "In our tests on over 100 crystals, our DFT code's and VASP's mean charges of an element differed by 0.01 e in the median, and by about 0.3 e at most, in perchlorates, where our DFT code's match a calculation with all the electrons."}, "notes": ["Sites are numbered by element in the order of the structure's list, and are given only where an element's atoms differ by 0.05 e or more.", "A Bader charge is not an oxidation state: in a salt it's usually smaller, and in an alloy it also counts how the atoms share the space.", "Our own script averages the atoms' charges, and gives any maximum of the density on a bond between two like atoms of a non-metal or metalloid to those atoms.", "The remaining notes are on the crystal's structure and ground state.", "The gap in r²SCAN+U may be too narrow, but a U on Mo or W can also open a gap in a crystal that is really a metal.", "r²SCAN+U can choose the wrong magnetic order, or give one to a crystal that really has none.", "With a U, an order of the d orbitals can distort a crystal far more than it really does."], "structure": {"cell": {"a": 8.321, "b": 8.398, "c": 8.429}, "sites": [["Ba", "8k", 0.25, 0.25, 0.25], ["Sr", "2a", 0, 0, 0], ["Mo", "2b", 0, 0.5, 0.5], ["Mo", "2c", 0.5, 0.5, 0], ["Mo", "2d", 0.5, 0, 0.5], ["O", "4e", 0.2781, 0, 0], ["O", "4f", 0.248, 0.5, 0], ["O", "4g", 0, 0.2792, 0], ["O", "4h", 0, 0.2568, 0.5], ["O", "4i", 0, 0, 0.271], ["O", "4j", 0.5, 0, 0.2515]], "relaxed_in": "r²SCAN+U (U = 2.7 eV on Mo)", "starting_structure": "a calculated one from the Alexandria database"}, "values": {"mean_charges_e": {"Ba": 1.6, "Sr": 1.55, "Mo": 2.53, "O": -1.29}, "charges_of_unlike_sites_e": {"Mo1": 2.62, "Mo2": 2.35, "Mo3": 2.62, "O1": -1.25, "O2": -1.31, "O3": -1.26, "O4": -1.31, "O5": -1.34, "O6": -1.3}, "mean_basin_volumes_Å3": {"Ba": 22.7, "Sr": 13.9, "Mo": 9.8, "O": 13.3}}, "ground_state": {"method": "r²SCAN+U", "program": "our DFT code", "energy_above_hull_meV_per_atom": 53, "magnetic_order": "antiferromagnetic"}, "notes_on_the_results": {"notes": ["The remaining notes are on the crystal's structure and ground state.", "The crystal's structure is within 0.1 Å of space group I4/mmm.", "The crystal's relaxation began in space group Im-3m with 20 atoms in the primitive cell, and didn't keep that symmetry."]}, "run_times": {"this_property": ["Our DFT code, r²SCAN+U single point with Bader charges (40 atoms, 96 k-points, spin-polarised): 70 s on 16 vCPUs (Intel Xeon)."]}}